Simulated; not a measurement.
{"formula": "TlTa(PO4)2", "space_group": "P-3m1", "property": "relaxed structure and formation energy", "method": {"name": "r²SCAN", "program": "our DFT code", "known_error": "On oxides and halides in our tests, it missed measured formation enthalpies by 0.07 eV per atom and volumes by 1% on average. Its competing phases and elements may have used any of our builds. Put on one zero, their energies agreed within 0.13 meV per atom in nine of ten, but about one magnetic run in fifty ended in another state."}, "notes": ["A learned potential took the relaxation's first steps, and DFT finished it. No distortion of lower symmetry was looked for, except any that an order of spins or orbitals brings, so the crystal may be unstable against one.", "The values with spin–orbit coupling rest on a further run, with no atom moved. All the others leave it out. In our tests on six compounds, our DFT code and VASP differed by 0.01 eV per atom on average in the coupling's effect on the formation energy.", "The hull is built from a list of measured and predicted phases of these elements, in the same method. Most of those were relaxed by a learned potential and then loosely by DFT, which in a few left the potential's cell as it was.", "In our tests the cohesive energies of 22 transition metals missed by 0.4 eV per atom on average, and a compound carries its elements' errors in proportion.", "Without spin–orbit coupling, which lowers free atoms of Tl, Pb, Bi and Po, the cohesive energy is too high.", "A label such as O1 counts that element's sites, in the structure's order.", "The formation energy is relative to hcp Tl, bcc Ta, black P (measured enthalpies usually start from red P or else from white P, which lies higher) and O₂ molecules.", "The relaxed crystal is itself among the listed phases, one from the Materials Project.", "In a wide-gap oxide of Ti, V, Nb, Ta, Mo or W, the gap in r²SCAN is typically 0 to 15% below the measured edge of absorption, by our tests."], "structure": {"cell": {"a": 5.208, "c": 8.229}, "sites": [["Tl", "1a", 0, 0, 0], ["Ta", "1b", 0, 0, 0.5], ["P", "2d", "1/3", "2/3", 0.2859], ["O", "2d", "1/3", "2/3", 0.1063], ["O", "6i", 0.1751, 0.8249, 0.3602]], "relaxed_in": "r²SCAN", "before_relaxation": {"source": "a calculated one from the Materials Project", "space_group": "P-3m1", "cell": {"a": 5.249, "c": 8.209}, "sites": [["Tl", "1a", 0, 0, 0], ["Ta", "1b", 0, 0, 0.5], ["P", "2d", "1/3", "2/3", 0.2831], ["O", "2d", "1/3", "2/3", 0.1014], ["O", "6i", 0.1751, 0.8249, 0.3582]]}}, "values": {"formation_energy_eV_per_atom": -2.467, "energy_above_hull_meV_per_atom": 8, "cohesive_energy_eV_per_atom": 5.76, "band_gap_eV": 3.66, "gap_is_direct": false, "least_direct_gap_eV": 3.85, "density_g_per_cm3": 4.94, "volume_Å3_per_atom": 16.1, "magnetic_order": "none", "formation_energy_with_spin_orbit_eV_per_atom": -2.448, "band_gap_with_spin_orbit_eV": 3.59, "least_direct_gap_with_spin_orbit_eV": 3.77, "dimensions_of_bonding": 3, "is_polar": false, "nearest_neighbours_Å": {"P–O": 1.48, "Ta–O": 1.95, "Tl–O": 3.13}, "neighbours": {"Tl": "12 O (6 at 3.13 and 6 at 3.36 Å)", "Ta": "6 O at 1.95 Å [TaO₆ octahedron]", "P": "4 O (1 at 1.48 and 3 at 1.55 Å)", "O1": "1 P at 1.48 Å and 3 Tl at 3.13 Å", "O2": "1 P at 1.55 Å, 1 Ta at 1.95 Å (P–O–Ta 167°) and 1 Tl at 3.36 Å"}, "lowest_mixture_of_other_formulas": [{"formula": "TaO(PO4)", "space_group": "Pnma", "share_of_atoms": 0.583, "formation_energy_eV_per_atom": -2.812, "structure_is_from": "the Materials Project"}, {"formula": "TlPO3", "space_group": "P-42_1c", "share_of_atoms": 0.417, "formation_energy_eV_per_atom": -1.987, "structure_is_from": "the Materials Project"}], "energy_above_that_mixture_meV_per_atom": 1}, "notes_on_the_results": {"notes": ["Through its 12 O, Tl shares faces with 2 Ta, and edges with 6 Tl and 6 P. Through its 6 O, Ta shares faces with 2 Tl, and corners with 6 P. Through its 4 O, P shares edges with 3 Tl, and corners with 3 Ta.", "The crystal lies 8 meV per atom above another structure of this formula, one from OQMD in space group C2/m. That structure has a formation energy of −2.475 eV per atom and 15.8 Å³ per atom, and is listed with 12 atoms in its primitive cell. On its own mesh of k-points, that structure's gap is 3.8 eV in r²SCAN.", "No moments survive from a start with parallel spins.", "The band gap is indirect, from L to Γ. The least direct gap lies at A."]}, "run_times": {"relaxation_and_ground_state": ["The learned potential PET-MAD, first guess at the structure, which DFT may not use (12 atoms): 10 s on 4 vCPUs (AMD EPYC).", "Our DFT code, r²SCAN single point, 2 runs (12 atoms): 6 s (36 k-points) and 11 s (75 k-points, spin-polarised) on 4 vCPUs (Intel Xeon).", "Our DFT code, r²SCAN relaxation (12 atoms, 75 k-points, 6 steps): 19 s on 4 vCPUs (Intel Xeon).", "Our DFT code, r²SCAN relaxation (12 atoms, 240 k-points, 2 steps): 9 s on 16 vCPUs (Intel Xeon).", "Our DFT code, r²SCAN single point with band energies, 3 runs (12 atoms, 75 k-points): from 10 s (bands at 21 k-points) to 26 s (bands at 64 k-points) on 4 vCPUs (Intel Xeon), summing to 52 s.", "Our DFT code, r²SCAN+SOC single point with band energies (12 atoms, 36 k-points, bands at 9 k-points): 16 s on 4 vCPUs (Intel Xeon).", "Together these used 10 vCPU-minutes."]}}